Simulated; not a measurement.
{"formula": "PtCrSbO6", "space_group": "P4_2nm", "property": "Mössbauer parameters", "of": {"nucleus": "121Sb"}, "method": {"name": "r²SCAN", "program": "dft", "known_error": "In our tests its isomer shifts missed 16 measured ones by 0.5 mm/s on average, and its quadrupole couplings missed 83 measured ones of various elements, three of them Sb's, by 10% in the median."}, "notes": ["Those differ slightly, which adds to the error of any difference between the runs, and can by itself fail a check.", "The parameters are for atoms at rest. Velocities are for the γ ray of 37.13 keV. They are calculated without the U, on the structure and in the magnetic order that r²SCAN+U gave. The coupling is eQVzz, for the ground level's tabulated quadrupole moment Q of −543 mb (Stone, IAEA, INDC(NDS)-0833, 2021).", "The hyperfine field rests on the calculated magnetic order, leaves out its orbital and dipolar parts, and isn't given as a value. At Sb in Pd₂MnSb it was 15% too large (Phys. Rev. C 13, OSTI 7362589).", "The isomer shift is against InSb, from the density at the nucleus by a straight line that is fitted to the measured shifts of 16 sites. In our tests that line put InSb itself at +0.47 mm/s, and not at zero. How well it ranks similar crystals hasn't been tested.", "Spin–orbit coupling is left out, which can move the gradients at and beside Pt and Sb. In our tests it moved some heavy elements' by next to nothing, and Bi's in Bi₂Se₃ by over half.", "The gradients are those of the magnetic state, whose order, uneven filling of the orbitals or slight distortion can give a site a gradient or an asymmetry that the structure's symmetry forbids.", "Where the asymmetry is near 1, the signs and Vzz's axis say little.", "The remaining notes are on the crystal's structure and ground state.", "In our tests on oxides, the gap in r²SCAN with a U missed measured ones by 0.5 eV on average, and was about as often too wide as too narrow.", "r²SCAN+U can choose the wrong magnetic order, or give one to a crystal that really has none."], "structure": {"cell": {"a": 4.579, "c": 9.303}, "sites": [["Pt", "2a", 0, 0, 0], ["Cr", "2a", 0, 0, 0.3335], ["Sb", "2a", 0, 0, 0.6657], ["O", "4c", 0.1924, 0.1924, 0.1694], ["O", "4c", 0.1917, 0.1917, 0.4995], ["O", "4c", 0.194, 0.194, 0.8314]], "relaxed_in": "r²SCAN+U (U = 1 eV on Cr)", "starting_structure": "a calculated one from the Alexandria database"}, "values": {"sites": {"Sb": {"isomer_shift_mm_per_s": 7.52, "quadrupole_coupling_mm_per_s": -2.5, "Vzz_1e21_V_per_m2": 5.69, "asymmetry": 0.96, "Vzz_axis": "at right angles to c", "contact_hyperfine_field_T": null}}}, "ground_state": {"method": "r²SCAN+U", "program": "dft", "energy_above_hull_meV_per_atom": 0, "magnetic_order": "antiferromagnetic"}, "notes_on_the_results": {"notes": ["At Sb the calculation gives a contact hyperfine field of size 10.4 T.", "By Löwdin's projections, Sb's valence shell holds 1.02 s and 1.75 p electrons, of which the p orbital along the axis of Vzz holds 0.57 electrons, and the two across it 0.59 each on average. These counts move charge from anions to cations, so they compare only between sites with like neighbours, and to about 0.03 electron. In our tests an imbalance of under 0.2 electron followed the gradient poorly. In a few test crystals an s electron was worth about −19 mm/s of shift, and a p electron +1."]}, "run_times": {"this_property": ["r²SCAN single point (36 atoms, 32 k-points, spin-polarised): 33 s on 4 vCPUs (AMD EPYC).", "r²SCAN single point (36 atoms, 100 k-points, spin-polarised): 27 s on 16 vCPUs (AMD EPYC).", "r²SCAN single point with electric field gradients (36 atoms, 100 k-points, spin-polarised): 33 s on 16 vCPUs (AMD EPYC).", "r²SCAN single point (36 atoms, 100 k-points, spin-polarised): 38 s on 16 vCPUs (AMD EPYC).", "Together these used 28 vCPU-minutes."]}}